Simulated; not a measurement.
{"formula": "Y2Rh3Ga5", "space_group": "Ibam", "property": "plasma frequency and Fermi velocity", "method": {"name": "r²SCAN", "program": "The DFT code and BoltzTraP2 26.3.1", "known_error": "In our tests on 28 metals, its plasma frequencies missed the measured ones by 13% in the median and were mostly too high, most of all in the magnets Fe and FeSn, at 1.7 and 2.6 times the measured."}, "notes": ["BoltzTraP2 interpolated the bands from 1926 irreducible k-points. The sums over the Fermi surface are at 300 K, without spin–orbit coupling. The plasma frequency is Drude's, unscreened. All electrons are taken to have one mean free path λ, which isn't calculated. Correlations that make electrons heavier are left out."], "structure": {"cell": {"a": 9.813, "b": 12.727, "c": 5.647}, "sites": [["Y", "8j", 0.227, 0.3601, 0], ["Rh", "4a", 0, 0, 0.25], ["Rh", "8j", 0.0879, 0.6491, 0], ["Ga", "4b", 0.5, 0, 0.25], ["Ga", "8g", 0, 0.2037, 0.25], ["Ga", "8j", 0.1758, 0.0887, 0]], "relaxed_in": "r²SCAN", "starting_structure": "a calculated one from the Open Quantum Materials Database"}, "values": {"plasma_frequency_eV": 2.51, "rms_fermi_velocity_1e5_m_per_s": 3.45, "resistivity_times_mean_free_path_1e-16_ohm_m2": 28.8, "lowest_plasma_frequency_eV": 2.25, "highest_plasma_frequency_eV": 2.63, "resistivity_times_mean_free_path_along_best_axis_1e-16_ohm_m2": 25.9, "resistivity_times_mean_free_path_along_worst_axis_1e-16_ohm_m2": 35.6}, "ground_state": {"method": "r²SCAN", "program": "dft", "energy_above_hull_meV_per_atom": 0, "magnetic_order": "none"}, "notes_on_the_results": {"notes": ["The plasma frequency is 2.63 eV along c, 2.62 along a and 2.25 along b, with a root mean square of 2.51. On their own k-mesh, these sums have 0.36 states per eV and atom at the Fermi level.", "The resistivity times λ is 25.9 × 10⁻¹⁶ Ω m² along c, 26.8 along a and 35.6 along b, with a harmonic mean of 28.8."]}, "run_times": {"this_property": ["r²SCAN single point with band energies, 10 runs (20 atoms, 135 k-points): from 44 s (bands at 268 k-points) to 2.2 min (bands at 963 k-points) on 16 vCPUs, summing to 12 min.", "BoltzTraP2, band interpolation and Boltzmann transport, 5 runs (20 atoms, 5 bands): from 3 s (51 irreducible k-points) to 17 s (1,926 irreducible k-points) on 4 vCPUs (Intel Xeon), summing to 30 s.", "Together these used 3.2 vCPU-hours."]}}